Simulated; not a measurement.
{"formula": "Ta3V(PO4)6", "space_group": "P1", "property": "electric field gradients and quadrupole couplings", "method": {"name": "r²SCAN+U (U = 1 eV on V)", "program": "dft", "known_error": "In our tests on 74 crystals, none a known magnet or with a U, 83 quadrupole couplings lay typically 10% from the measured ones, but small ones can be far off, and in four salts with nearly degenerate d orbitals Fe's Mössbauer splittings were mostly 1.6 to 3 times too large."}, "notes": ["The gradients are for atoms at rest. Vzz is the tensor's principal value of largest size. A coupling is the size of eQVzz/h, for the isotope's tabulated quadrupole moment Q (Stone, IAEA, INDC(NDS)-0833, 2021). A site's number counts its element's sites in the structure's order.", "Spin–orbit coupling is left out, which can move the gradients at and beside Ta. In our tests it moved some heavy elements' by next to nothing, and Bi's in Bi₂Se₃ by over half.", "The gradients are those of the magnetic state, whose order, uneven filling of the orbitals or slight distortion can give a site a gradient or an asymmetry that the structure's symmetry forbids. Where it makes a site's atoms differ, the largest is given. An NQR line leaves out the hyperfine field of that order, which would split it.", "The remaining notes are on the crystal's structure and ground state.", "In our tests on oxides, the gap in r²SCAN with a U missed measured ones by 0.5 eV on average, and was about as often too wide as too narrow.", "r²SCAN+U can choose the wrong magnetic order, or give one to a crystal that really has none.", "With a U, an order of the d orbitals can distort a crystal far more than it really does."], "caution": "The crystal's structure or ground state is in some doubt; see the notes after the results.", "values": {"sites": {"Ta1": {"Vzz_1e21_V_per_m2": 4.01, "asymmetry": 0.09, "isotope": "181Ta", "quadrupole_coupling_size_MHz": 308, "highest_NQR_line_MHz": 65.9}, "Ta2": {"Vzz_1e21_V_per_m2": 5.54, "asymmetry": 0.02, "isotope": "181Ta", "quadrupole_coupling_size_MHz": 425, "highest_NQR_line_MHz": 91.0}, "Ta3": {"Vzz_1e21_V_per_m2": 1.18, "asymmetry": 0.19, "isotope": "181Ta", "quadrupole_coupling_size_MHz": 90.3, "highest_NQR_line_MHz": 19.3}, "V": {"Vzz_1e21_V_per_m2": 8.11, "asymmetry": 0.06, "Vzz_axis": "at 53° to its shortest bond (to O)", "isotope": "51V", "quadrupole_coupling_size_MHz": 10.2, "highest_NQR_line_MHz": 2.19}, "P1": {"Vzz_1e21_V_per_m2": -3.49, "asymmetry": 0.29}, "P2": {"Vzz_1e21_V_per_m2": -3.01, "asymmetry": 0.29}, "P3": {"Vzz_1e21_V_per_m2": -3.55, "asymmetry": 0.27}, "P4": {"Vzz_1e21_V_per_m2": -2.94, "asymmetry": 0.29}, "P5": {"Vzz_1e21_V_per_m2": -3.59, "asymmetry": 0.29}, "P6": {"Vzz_1e21_V_per_m2": -3.01, "asymmetry": 0.3}, "O1": {"Vzz_1e21_V_per_m2": 10.0, "asymmetry": 0.09, "isotope": "17O", "quadrupole_coupling_size_MHz": 6.19, "highest_NQR_line_MHz": 1.85}, "O2": {"Vzz_1e21_V_per_m2": 9.76, "asymmetry": 0.06, "isotope": "17O", "quadrupole_coupling_size_MHz": 6.04, "highest_NQR_line_MHz": 1.81}, "O3": {"Vzz_1e21_V_per_m2": 10.0, "asymmetry": 0.09, "isotope": "17O", "quadrupole_coupling_size_MHz": 6.19, "highest_NQR_line_MHz": 1.85}, "O4": {"Vzz_1e21_V_per_m2": 9.99, "asymmetry": 0.1, "isotope": "17O", "quadrupole_coupling_size_MHz": 6.18, "highest_NQR_line_MHz": 1.85}, "O5": {"Vzz_1e21_V_per_m2": 9.72, "asymmetry": 0.06, "isotope": "17O", "quadrupole_coupling_size_MHz": 6.02, "highest_NQR_line_MHz": 1.8}, "O6": {"Vzz_1e21_V_per_m2": 9.95, "asymmetry": 0.09, "isotope": "17O", "quadrupole_coupling_size_MHz": 6.16, "highest_NQR_line_MHz": 1.84}, "O7": {"Vzz_1e21_V_per_m2": 9.58, "asymmetry": 0.06, "isotope": "17O", "quadrupole_coupling_size_MHz": 5.93, "highest_NQR_line_MHz": 1.78}, "O8": {"Vzz_1e21_V_per_m2": 9.82, "asymmetry": 0.05, "isotope": "17O", "quadrupole_coupling_size_MHz": 6.08, "highest_NQR_line_MHz": 1.82}, "O9": {"Vzz_1e21_V_per_m2": 9.55, "asymmetry": 0.12, "isotope": "17O", "quadrupole_coupling_size_MHz": 5.91, "highest_NQR_line_MHz": 1.77}, "O10": {"Vzz_1e21_V_per_m2": 10.0, "asymmetry": 0.1, "isotope": "17O", "quadrupole_coupling_size_MHz": 6.2, "highest_NQR_line_MHz": 1.86}, "O11": {"Vzz_1e21_V_per_m2": 9.63, "asymmetry": 0.14, "isotope": "17O", "quadrupole_coupling_size_MHz": 5.96, "highest_NQR_line_MHz": 1.78}, "O12": {"Vzz_1e21_V_per_m2": 9.82, "asymmetry": 0.05, "isotope": "17O", "quadrupole_coupling_size_MHz": 6.08, "highest_NQR_line_MHz": 1.82}, "O13": {"Vzz_1e21_V_per_m2": 10.0, "asymmetry": 0.01, "isotope": "17O", "quadrupole_coupling_size_MHz": 6.21, "highest_NQR_line_MHz": 1.86}, "O14": {"Vzz_1e21_V_per_m2": 9.67, "asymmetry": 0.07, "isotope": "17O", "quadrupole_coupling_size_MHz": 5.98, "highest_NQR_line_MHz": 1.79}, "O15": {"Vzz_1e21_V_per_m2": 9.5, "asymmetry": 0.07, "isotope": "17O", "quadrupole_coupling_size_MHz": 5.88, "highest_NQR_line_MHz": 1.76}, "O16": {"Vzz_1e21_V_per_m2": 10.0, "asymmetry": 0.02, "isotope": "17O", "quadrupole_coupling_size_MHz": 6.22, "highest_NQR_line_MHz": 1.87}, "O17": {"Vzz_1e21_V_per_m2": 9.54, "asymmetry": 0.06, "isotope": "17O", "quadrupole_coupling_size_MHz": 5.9, "highest_NQR_line_MHz": 1.77}, "O18": {"Vzz_1e21_V_per_m2": 9.5, "asymmetry": 0.09, "isotope": "17O", "quadrupole_coupling_size_MHz": 5.88, "highest_NQR_line_MHz": 1.76}, "O19": {"Vzz_1e21_V_per_m2": 9.74, "asymmetry": 0.07, "isotope": "17O", "quadrupole_coupling_size_MHz": 6.03, "highest_NQR_line_MHz": 1.81}, "O20": {"Vzz_1e21_V_per_m2": 9.67, "asymmetry": 0.08, "isotope": "17O", "quadrupole_coupling_size_MHz": 5.99, "highest_NQR_line_MHz": 1.79}, "O21": {"Vzz_1e21_V_per_m2": 10.1, "asymmetry": 0.03, "isotope": "17O", "quadrupole_coupling_size_MHz": 6.25, "highest_NQR_line_MHz": 1.87}, "O22": {"Vzz_1e21_V_per_m2": 10.0, "asymmetry": 0.08, "isotope": "17O", "quadrupole_coupling_size_MHz": 6.19, "highest_NQR_line_MHz": 1.85}, "O23": {"Vzz_1e21_V_per_m2": 9.74, "asymmetry": 0.06, "isotope": "17O", "quadrupole_coupling_size_MHz": 6.03, "highest_NQR_line_MHz": 1.81}, "O24": {"Vzz_1e21_V_per_m2": 9.72, "asymmetry": 0.07, "isotope": "17O", "quadrupole_coupling_size_MHz": 6.02, "highest_NQR_line_MHz": 1.8}}}, "structure": {"cell": {"a": 8.638, "b": 8.641, "c": 8.936, "alpha": 61.14, "beta": 61.14, "gamma": 60.02}, "sites": [["Ta", "1a", 0, 0, 0], ["Ta", "1a", 0.2139, 0.2167, 0.3543], ["Ta", "1a", 0.7155, 0.7182, 0.8493], ["V", "1a", 0.5013, 0.5, 0.4969], ["P", "1a", 0.1117, 0.3924, 0.6738], ["P", "1a", 0.3251, 0.8847, 0.1815], ["P", "1a", 0.3905, 0.8224, 0.6748], ["P", "1a", 0.6085, 0.3269, 0.1808], ["P", "1a", 0.8204, 0.1133, 0.6739], ["P", "1a", 0.8835, 0.6086, 0.1829], ["O", "1a", 0.0001, 0.1242, 0.51], ["O", "1a", 0.0579, 0.4272, 0.2065], ["O", "1a", 0.0667, 0.2273, 0.8425], ["O", "1a", 0.1171, 0.3671, 0.5117], ["O", "1a", 0.1422, 0.9412, 0.1472], ["O", "1a", 0.2292, 0.8598, 0.8469], ["O", "1a", 0.2896, 0.4022, 0.6505], ["O", "1a", 0.3091, 0.0555, 0.2109], ["O", "1a", 0.3445, 0.7108, 0.3404], ["O", "1a", 0.36, 0.0065, 0.5155], ["O", "1a", 0.3991, 0.6609, 0.6483], ["O", "1a", 0.4249, 0.3091, 0.2116], ["O", "1a", 0.4903, 0.8617, 0.0071], ["O", "1a", 0.5723, 0.7864, 0.6998], ["O", "1a", 0.6077, 0.3447, 0.3392], ["O", "1a", 0.6375, 0.4941, 0.0081], ["O", "1a", 0.6531, 0.2888, 0.6557], ["O", "1a", 0.7141, 0.5992, 0.3466], ["O", "1a", 0.7698, 0.1455, 0.144], ["O", "1a", 0.7862, 0.9409, 0.7003], ["O", "1a", 0.8548, 0.6413, 0.0113], ["O", "1a", 0.8649, 0.0646, 0.8421], ["O", "1a", 0.9374, 0.7718, 0.1469], ["O", "1a", 0.9403, 0.5721, 0.703]], "relaxed_in": "r²SCAN+U (U = 1 eV on V)", "starting_structure": "a guess, made by putting other elements into another crystal's structure, and relaxing or resizing it with learned potentials"}, "ground_state": {"method": "r²SCAN+U", "program": "dft", "energy_above_hull_meV_per_atom": 0, "magnetic_order": "ferromagnetic", "kind_of_order_is_decided_in_this_method": false}, "notes_on_the_results": {"notes": ["By Löwdin's projections, V's d orbitals hold 3.10 electrons, and dxy + dx²−y² − (dxz + dyz)/2 − dz² is +0.54, with z along the axis of Vzz. These counts move charge from anions to cations, so they compare only between sites with like neighbours, and to about 0.03 electron. A positive imbalance makes Vzz more positive, but uneven p orbitals, which aren't counted, often outweigh it.", "The remaining notes are on the crystal's structure and ground state.", "The crystal's structure is within 0.1 Å of space group R3.", "The crystal's relaxation began in space group R3 with 34 atoms in the primitive cell, and didn't keep that symmetry.", "The magnetic order is undecided, since the lowest states are too close to rank with confidence. The spins lie 8.6 Å or more apart and hardly couple, so they would be paramagnetic at all but the lowest temperatures.", "The electrons with a U may settle in several states, and this is the lowest that a search found in this cell."]}, "run_times": {"this_property": ["r²SCAN+U single point with electric field gradients (34 atoms, 120 k-points, spin-polarised): 2.5 min on 16 vCPUs (AMD EPYC).", "r²SCAN+U single point (34 atoms, 120 k-points, spin-polarised): 3.6 min on 16 vCPUs (AMD EPYC).", "Together these used 99 vCPU-minutes."]}}